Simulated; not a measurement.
{"formula": "Lu15ZrO24", "space_group": "C2", "property": "electric field gradients and quadrupole couplings", "method": {"name": "r²SCAN", "program": "dft", "known_error": "In our tests on 74 crystals, 83 quadrupole couplings of various elements lay typically 10% from the measured ones, and within 25% four times in five, though small ones can be far off."}, "notes": ["The gradients are for atoms at rest. Vzz is the tensor's principal value of largest size. A coupling is the size of eQVzz/h, for the isotope's tabulated quadrupole moment Q (Stone, IAEA, INDC(NDS)-0833, 2021). A site's number counts its element's sites in the structure's order.", "Spin–orbit coupling is left out, which can move the gradients at and beside Lu. In our tests it moved some heavy elements' by next to nothing, and Bi's in Bi₂Se₃ by over half."], "caution": "Some of these results are doubtful; see the notes after them.", "values": {"sites": {"Lu1": {"Vzz_1e21_V_per_m2": -14.8, "asymmetry": 0.63, "isotope": "175Lu", "quadrupole_coupling_size_MHz": 1253, "highest_NQR_line_MHz": 257}, "Lu2": {"Vzz_1e21_V_per_m2": -11.1, "asymmetry": 0.38, "isotope": "175Lu", "quadrupole_coupling_size_MHz": 941, "highest_NQR_line_MHz": 199}, "Lu3": {"Vzz_1e21_V_per_m2": -15.0, "asymmetry": 0.54, "isotope": "175Lu", "quadrupole_coupling_size_MHz": 1270, "highest_NQR_line_MHz": 264}, "Lu4": {"Vzz_1e21_V_per_m2": -16.8, "asymmetry": 0.88, "isotope": "175Lu", "quadrupole_coupling_size_MHz": 1417, "highest_NQR_line_MHz": 278}, "Lu5": {"Vzz_1e21_V_per_m2": -13.8, "asymmetry": 0.23, "isotope": "175Lu", "quadrupole_coupling_size_MHz": 1163, "highest_NQR_line_MHz": 248}, "Lu6": {"Vzz_1e21_V_per_m2": 27.1, "asymmetry": 0.05, "isotope": "175Lu", "quadrupole_coupling_size_MHz": 2284, "highest_NQR_line_MHz": 489}, "Lu7": {"Vzz_1e21_V_per_m2": -13.7, "asymmetry": 0.59, "isotope": "175Lu", "quadrupole_coupling_size_MHz": 1158, "highest_NQR_line_MHz": 239}, "Lu8": {"Vzz_1e21_V_per_m2": 25.3, "asymmetry": 0.13, "isotope": "175Lu", "quadrupole_coupling_size_MHz": 2137, "highest_NQR_line_MHz": 457}, "Lu9": {"Vzz_1e21_V_per_m2": -13.9, "asymmetry": 0.37, "isotope": "175Lu", "quadrupole_coupling_size_MHz": 1170, "highest_NQR_line_MHz": 247}, "Zr": {"Vzz_1e21_V_per_m2": -7.53, "asymmetry": 0.34, "isotope": "91Zr", "quadrupole_coupling_size_MHz": 32.1, "highest_NQR_line_MHz": 9.41}, "O1": {"Vzz_1e21_V_per_m2": 1.72, "asymmetry": 0.55, "Vzz_axis": "at 71° to its shortest bond (to Zr)", "isotope": "17O", "quadrupole_coupling_size_MHz": 1.06, "highest_NQR_line_MHz": 0.303}, "O2": {"Vzz_1e21_V_per_m2": 1.55, "asymmetry": 0.53, "Vzz_axis": "at 76° to its shortest bond (to Lu)", "isotope": "17O", "quadrupole_coupling_size_MHz": 0.957, "highest_NQR_line_MHz": 0.273}, "O3": {"Vzz_1e21_V_per_m2": 1.42, "asymmetry": 0.6, "Vzz_axis": "at 75° to its shortest bond (to Lu)", "isotope": "17O", "quadrupole_coupling_size_MHz": 0.876, "highest_NQR_line_MHz": 0.248}, "O4": {"Vzz_1e21_V_per_m2": 1.45, "asymmetry": 0.49, "Vzz_axis": "at 74° to its shortest bond (to Lu)", "isotope": "17O", "quadrupole_coupling_size_MHz": 0.898, "highest_NQR_line_MHz": 0.258}, "O5": {"Vzz_1e21_V_per_m2": -1.45, "asymmetry": 0.88, "Vzz_axis": "at 23° to its shortest bond (to Lu)", "isotope": "17O", "quadrupole_coupling_size_MHz": 0.9, "highest_NQR_line_MHz": 0.242}, "O6": {"Vzz_1e21_V_per_m2": 1.36, "asymmetry": 0.39, "Vzz_axis": "at 74° to its shortest bond (to Lu)", "isotope": "17O", "quadrupole_coupling_size_MHz": 0.844, "highest_NQR_line_MHz": 0.246}, "O7": {"Vzz_1e21_V_per_m2": 1.53, "asymmetry": 0.33, "Vzz_axis": "at 76° to its shortest bond (to Lu)", "isotope": "17O", "quadrupole_coupling_size_MHz": 0.95, "highest_NQR_line_MHz": 0.279}, "O8": {"Vzz_1e21_V_per_m2": 1.37, "asymmetry": 0.44, "Vzz_axis": "at 77° to its shortest bond (to Lu)", "isotope": "17O", "quadrupole_coupling_size_MHz": 0.85, "highest_NQR_line_MHz": 0.246}, "O9": {"Vzz_1e21_V_per_m2": 2.07, "asymmetry": 0.46, "Vzz_axis": "towards a neighbouring Zr", "isotope": "17O", "quadrupole_coupling_size_MHz": 1.28, "highest_NQR_line_MHz": 0.37}, "O10": {"Vzz_1e21_V_per_m2": 1.54, "asymmetry": 0.38, "Vzz_axis": "at 77° to its shortest bond (to Lu)", "isotope": "17O", "quadrupole_coupling_size_MHz": 0.952, "highest_NQR_line_MHz": 0.278}, "O11": {"Vzz_1e21_V_per_m2": 1.63, "asymmetry": 0.09, "Vzz_axis": "at 76° to its shortest bond (to Lu)", "isotope": "17O", "quadrupole_coupling_size_MHz": 1.01, "highest_NQR_line_MHz": 0.302}, "O12": {"Vzz_1e21_V_per_m2": 1.6, "asymmetry": 0.61, "Vzz_axis": "at 78° to its shortest bond (to Lu)", "isotope": "17O", "quadrupole_coupling_size_MHz": 0.988, "highest_NQR_line_MHz": 0.279}}}, "structure": {"cell": {"a": 14.604, "b": 10.359, "c": 10.33, "beta": 134.75}, "sites": [["Lu", "2a", 0, 0, 0], ["Lu", "2a", 0, 0.498, 0], ["Lu", "2b", 0, 0.4358, 0.5], ["Lu", "4c", 0.0308, 0.2155, 0.2829], ["Lu", "4c", 0.0311, 0.7176, 0.7809], ["Lu", "4c", 0.2493, 0.2166, 0.2505], ["Lu", "4c", 0.2489, 0.4664, 0.4666], ["Lu", "4c", 0.2512, 0.2185, 0.7536], ["Lu", "4c", 0.2509, 0.4696, 0.9703], ["Zr", "2b", 0, 0.9371, 0.5], ["O", "4c", 0.1078, 0.0836, 0.519], ["O", "4c", 0.1081, 0.3463, 0.2075], ["O", "4c", 0.1093, 0.5885, 0.7071], ["O", "4c", 0.1082, 0.8478, 0.008], ["O", "4c", 0.1164, 0.8184, 0.4794], ["O", "4c", 0.1207, 0.1213, 0.9813], ["O", "4c", 0.121, 0.3175, 0.7638], ["O", "4c", 0.1219, 0.6202, 0.265], ["O", "4c", 0.1485, 0.8632, 0.7721], ["O", "4c", 0.1498, 0.5767, 0.0199], ["O", "4c", 0.1519, 0.0756, 0.2842], ["O", "4c", 0.1522, 0.3563, 0.5225]], "relaxed_in": "r²SCAN", "starting_structure": "a guess, made by putting other elements into another crystal's structure, and relaxing or resizing it with learned potentials"}, "ground_state": {"method": "r²SCAN", "program": "dft", "energy_above_hull_meV_per_atom": 31, "magnetic_order": "none"}, "notes_on_the_results": {"notes": ["By Löwdin's projections, O1's p orbital along the axis of Vzz holds 1.65 electrons, and the two across it 1.67 each on average; O11's p orbital along the axis of Vzz holds 1.65 electrons, and the two across it 1.68 each on average; O9's p orbital along the axis of Vzz holds 1.63 electrons, and the two across it 1.69 each on average. These counts move charge from anions to cations, so they compare only between sites with like neighbours, and to about 0.03 electron. In our tests an imbalance of under 0.2 electron followed the gradient poorly.", "At Lu1, Lu2, Lu3, Lu4, Lu5, Lu6, Lu7, Lu8, Lu9 and Zr, a coarser mesh of k-points may change the gradient by up to a quarter, or by 0.04 × 10²¹ V/m² where it is small.", "Where the asymmetry is near 1, Vzz's sign and axis say little.", "The remaining notes are on the crystal's structure and ground state.", "The ground state's Fermi level lies about 0.7 eV above a gap of about 4.0 eV, with 1 electron between them for every 40 atoms."]}, "run_times": {"this_property": ["r²SCAN single point with electric field gradients, 2 runs (40 atoms): 93 s (105 k-points) and 2.7 min (192 k-points) on 16 vCPUs (AMD EPYC).", "r²SCAN single point (40 atoms, 180 k-points): 3.5 min on 16 vCPUs (AMD EPYC).", "Together these used 2.1 vCPU-hours."]}}